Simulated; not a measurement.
{"formula": "Tm3Ru2Ge3", "space_group": "Cmcm", "property": "Bader charges", "method": {"name": "r²SCAN, with Bader's analysis of the density", "program": "our DFT code", "known_error": "In our tests on ten compounds of lanthanides with 4f in the core, our DFT code's charge on the lanthanide was 0.03 to 0.08 e higher than VASP's, and no other element's differed by more."}, "notes": ["Sites are numbered by element in the order of the structure's list, and are given only where an element's atoms differ by 0.05 e or more.", "A Bader charge is not an oxidation state: in a salt it's usually smaller, and in an alloy it also counts how the atoms share the space.", "Our own script averages the atoms' charges, and gives any maximum of the density on a bond between two like atoms of a non-metal or metalloid to those atoms.", "Electrons between the atoms, as in an electride, count as an atom's unless the density has a maximum there.", "The remaining notes are on the crystal's structure and ground state.", "Tm is calculated as trivalent, with its 4f electrons held in the core, so their moment and levels are left out. Its PAW file is pslibrary's, regenerated with an added f projector that was set by agreement with VASP."], "values": {"mean_charges_e": {"Tm": 1.57, "Ru": -1.04, "Ge": -0.87}, "charges_of_unlike_sites_e": {"Ge1": -1.51, "Ge2": -0.55}, "mean_basin_volumes_Å3": {"Tm": 16.0, "Ru": 21.5, "Ge": 21.0}}, "structure": {"cell": {"a": 4.213, "b": 10.652, "c": 13.734}, "sites": [["Tm", "4c", 0, 0.148, 0.25], ["Tm", "8f", 0, 0.4214, 0.1125], ["Ru", "8f", 0, 0.2871, 0.5827], ["Ge", "4c", 0, 0.8384, 0.25], ["Ge", "8f", 0, 0.1152, 0.0407]], "relaxed_in": "r²SCAN", "starting_structure": "a calculated one from the Materials Project"}, "ground_state": {"method": "r²SCAN", "program": "our DFT code", "energy_above_hull_meV_per_atom": 0, "magnetic_order_without_4f_moments": "none"}, "run_times": {"this_property": ["Our DFT code, r²SCAN single point with Bader charges (16 atoms, 288 k-points): 27 s on 16 vCPUs (AMD EPYC)."]}}